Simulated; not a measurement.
{"formula": "Na3PbIn3Br8", "space_group": "R-3m", "property": "Bader charges", "method": {"name": "r²SCAN+rVV10, with Bader's analysis of the density", "program": "our DFT code", "known_error": "In our tests on over 100 crystals, our DFT code's and VASP's mean charges of an element differed by 0.01 e in the median, and by about 0.3 e at most, in perchlorates, where our DFT code's match a calculation with all the electrons."}, "notes": ["Sites are numbered by element in the order of the structure's list, and are given only where an element's atoms differ by 0.05 e or more.", "A Bader charge is not an oxidation state: in a salt it's usually smaller, and in an alloy it also counts how the atoms share the space.", "Our own script averages the atoms' charges, and gives any maximum of the density on a bond between two like atoms of a non-metal or metalloid to those atoms.", "The values leave out spin–orbit coupling.", "The remaining notes are on the crystal's structure and ground state.", "Without spin–orbit coupling, the gap in r²SCAN+rVV10 of a halide of Tl or Pb is typically about 10% too narrow."], "structure": {"cell": {"a": 8.569, "c": 22.84}, "sites": [["Na", "9d", 0.5, 0, 0.5], ["Pb", "3b", 0, 0, 0.5], ["In", "9e", 0.5, 0, 0], ["Br", "6c", 0, 0, 0.2383], ["Br", "18h", 0.1629, 0.8371, 0.0933]], "relaxed_in": "r²SCAN+rVV10", "starting_structure": "a calculated one from the Alexandria database"}, "values": {"mean_charges_e": {"Na": 0.87, "Pb": 1.17, "In": 0.73, "Br": -0.75}, "charges_of_unlike_sites_e": {"Br1": -0.8, "Br2": -0.73}, "mean_basin_volumes_Å3": {"Na": 9.7, "Pb": 25.0, "In": 31.5, "Br": 40.7}}, "ground_state": {"method": "r²SCAN+rVV10", "program": "our DFT code", "energy_above_hull_meV_per_atom": 53, "magnetic_order": "none"}, "notes_on_the_results": {"notes": ["The basins leave out 2% of the cell, where the density is under 0.001 electrons per bohr³."]}, "run_times": {"this_property": ["Our DFT code, r²SCAN+rVV10 single point with Bader charges (15 atoms, 108 k-points): 37 s on 4 vCPUs (Intel Xeon)."]}}